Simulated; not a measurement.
{"formula": "AgIO3", "space_group": "Pbca", "property": "relaxed structure and ground state", "method": {"name": "PBEsol", "program": "dft", "in_general": "The crystal is relaxed with density functional theory in a plane-wave PAW code, using PBEsol, a GGA functional, with spin. DFT starts from a learned potential's guess (PET-MAD or PET-OMat) where that lies near the starting structure, and from the starting structure too where the guess goes far. A few collinear magnetic orders are tried wherever a moment survives, and the relaxation keeps the starting symmetry unless such an order lowers it. All this is at 0 K, for perfectly ordered crystals, without zero-point energy, spin–orbit coupling, a Hubbard U or long-range dispersion forces."}, "structure": {"cell": {"a": 5.466, "b": 7.332, "c": 14.949}, "sites": [["Ag", "8c", 0.233, 0.1481, 0.2098], ["I", "8c", 0.219, 0.6003, 0.9199], ["O", "8c", 0.0143, 0.6987, 0.4155], ["O", "8c", 0.0216, 0.5769, 0.0872], ["O", "8c", 0.1842, 0.1014, 0.8018]], "relaxed_in": "PBEsol", "starting_structure": "a calculated one from the Materials Project", "before_relaxation": {"space_group": "Pca2_1", "cell": {"a": 15.531, "b": 7.364, "c": 5.798}, "sites": [["Ag", "4a", 0.2039, 0.096, 0], ["Ag", "4a", 0.2084, 0.6339, 0.0308], ["I", "4a", 0.0837, 0.8596, 0.5249], ["I", "4a", 0.0894, 0.3648, 0.4359], ["O", "4a", 0.0824, 0.1827, 0.216], ["O", "4a", 0.0825, 0.5629, 0.2411], ["O", "4a", 0.0895, 0.0592, 0.7165], ["O", "4a", 0.0985, 0.6749, 0.7354], ["O", "4a", 0.1958, 0.867, 0.4099], ["O", "4a", 0.2065, 0.3626, 0.4809]]}}, "values": {"volume_Å3_per_atom": 14.98, "density_g_per_cm3": 6.27, "formation_energy_eV_per_atom": -0.312, "band_gap_eV": 2.15, "least_direct_gap_eV": 2.16, "magnetic_order": "none"}, "notes_on_the_results": {"notes": ["Relaxed AgIO₃: space group Pbca, 40 atoms in the primitive cell, 14.98 Å³ per atom, 6.27 g/cm³", "The crystal began in space group Pca2_1 with 40 atoms in the primitive cell, and ended within 0.03 Å of this higher symmetry.", "Neighbours: Ag has 5 O (4 at 2.31 to 2.34 and 1 at 2.93 Å) and 2 Ag at 2.99 Å [1 more O at 3.08 Å]. I has 3 O (1 at 1.84 and 2 at 1.85 Å) [IO₃ trigonal pyramid]. O1 has 1 I at 1.85 Å and 1 Ag at 2.34 Å (I–O–Ag 120°). O2 has 1 I at 1.85 Å and 1 Ag at 2.33 Å (I–O–Ag 128°). O3 has 1 I at 1.84 Å and 3 Ag (1 at 2.31, 1 at 2.33 and 1 at 2.93 Å).", "The strongest bonds, judged by their lengths, form layers, and the shortest contact between those is I–O at 2.73 Å.", "DFT ends in this structure both from the starting structure and from a learned potential's guess.", "Formation energy: −0.312 eV per atom, from fcc Ag (space group Fm-3m), solid I₂ (space group Cmce) and O₂ molecules.", "Magnetism: no moments survive from a start with parallel spins.", "Band gap (PBEsol): 2.15 eV, indirect, from a point near k = (0, 0.17, 0) to Γ. At their nearest, the two edges' k-points lie 0.15 Å⁻¹ apart. The least direct gap is 2.16 eV, at Γ. Here k is in the reciprocal axes of the conventional cell."]}, "run_times": {"this_calculation": ["The learned potential PET-MAD, first guess at the structure, which DFT may not use (40 atoms): 17 s on 4 vCPUs (AMD EPYC).", "PBEsol single point, 2 runs (40 atoms, 18 k-points, spin-polarised): 72 to 76 s each on 4 vCPUs (AMD EPYC).", "PBEsol relaxation, 4 runs (40 atoms): from 19 s (18 k-points, 2 steps) to 65 s (18 k-points, 11 steps) on 16 vCPUs, summing to 2.5 min.", "PBEsol relaxation (40 atoms, 12 k-points, 11 steps): 80 s on 4 vCPUs (AMD EPYC).", "PBEsol single point with band energies (40 atoms, 18 k-points, bands at 36 k-points): 42 s on 16 vCPUs (Intel Xeon).", "PBEsol single point with band energies (40 atoms, 18 k-points, bands at 11 k-points): 40 s on 4 vCPUs (AMD EPYC).", "Together these used 70 vCPU-minutes."]}}